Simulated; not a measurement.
{"formula": "Nb4Cr2Al3C3", "space_group": "C2/c", "property": "Bader charges", "method": {"name": "r²SCAN, with Bader's analysis of the density", "program": "our DFT code", "known_error": "In our tests on over 100 crystals, our DFT code's and VASP's mean charges of an element differed by 0.01 e in the median, and by about 0.3 e at most, in perchlorates, where our DFT code's match a calculation with all the electrons."}, "notes": ["A Bader charge is not an oxidation state: in a salt it's usually smaller, and in an alloy it also counts how the atoms share the space.", "Our own script averages the atoms' charges, and gives any maximum of the density on a bond between two like atoms of a non-metal or metalloid to those atoms.", "Electrons between the atoms, as in an electride, count as an atom's unless the density has a maximum there.", "The remaining notes are on the crystal's structure and ground state.", "r²SCAN puts the magnetic metals Cr, Fe and Co too low in energy beside many of their compounds, so one that has been made can seem unstable, most of all where that element is among its competing phases.", "r²SCAN can give a metal moments that are too large, or that the real one lacks, and can choose the wrong order."], "caution": "The crystal's structure or ground state is in some doubt; see the notes after the results.", "values": {"mean_charges_e": {"Nb": 1.1, "Cr": 0.66, "Al": -0.16, "C": -1.74}, "mean_basin_volumes_Å3": {"Nb": 14.3, "Cr": 11.5, "Al": 16.8, "C": 10.7}}, "structure": {"cell": {"a": 9.176, "b": 5.28, "c": 13.798, "beta": 102.78}, "sites": [["Nb", "8f", 0.1137, 0.0852, 0.091], ["Nb", "8f", 0.2201, 0.0833, 0.409], ["Cr", "8f", 0.0541, 0.4168, 0.9159], ["Al", "4e", 0, 0.8901, 0.25], ["Al", "8f", 0.152, 0.4325, 0.2499], ["C", "4c", 0.25, 0.25, 0], ["C", "8f", 0.0814, 0.2556, 0.5001]], "relaxed_in": "r²SCAN", "starting_structure": "a calculated one from the Open Quantum Materials Database"}, "ground_state": {"method": "r²SCAN", "program": "our DFT code", "energy_above_hull_meV_per_atom": 115, "magnetic_order": "antiferromagnetic"}, "notes_on_the_results": {"notes": ["The remaining notes are on the crystal's structure and ground state.", "In its magnetic order, a distortion shifts atoms by up to 0.01 Å, which is averaged out in the structure that is given."]}, "run_times": {"this_property": ["Our DFT code, r²SCAN single point with Bader charges (48 atoms, 160 k-points, spin-polarised): 6.2 min on 16 vCPUs (Intel Xeon)."]}}